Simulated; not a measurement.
{"formula": "C11H9ClN4O4", "space_group": "P-1", "property": "refractive index and optical absorption", "method": {"name": "r²SCAN+rVV10 by independent particles, moved to HSE06's gap, without excitons, local fields, phonons or spin–orbit coupling", "program": "dft", "known_error": "In our tests on three crystals of molecules or rare-gas atoms the refractive index was 6 to 9% too high, partly because their relaxed cells are denser than the measured ones."}, "notes": ["Local fields, which are strong in a molecule or a molecular ion, would lower the index most along its bonds, and can halve the birefringence, though they hardly changed a carbonate's.", "The onsets rest on HSE06's gap, which is too narrow in such crystals, and leave out excitons, which lower a real edge and so take back much of that error, or reverse it. In our two tests, that gap lay 0.3 and 0.4 eV above the measured edge of absorption.", "Coordinates of k are in the reciprocal axes of the conventional cell.", "The remaining notes are on the crystal's structure and ground state.", "In a crystal of molecules, the gap in r²SCAN+rVV10 was typically 35 to 45% narrower than by G₀W₀ in our tests."], "values": {"refractive_index_at_long_wavelengths": 1.81, "electronic_permittivity": 3.29, "refractive_index_at_589_nm": 1.88, "refractive_index_at_589_nm_by_polarisation": {"at 23° from b": 1.64, "at 41° from a": 1.89, "nearly perpendicular to the ab plane": 2.08}, "birefringence_at_long_wavelengths": 0.362, "birefringence_at_589_nm": 0.433, "abbe_number": 15, "onset_of_direct_absorption_at_1_per_μm_eV": 3.49, "onset_above_band_gap_eV": 0.19, "onset_of_direct_absorption_at_10_per_μm_eV": 3.54, "direct_absorption_at_589_nm_per_μm": 0, "efficiency_of_an_ideal_solar_cell_0.5_μm_thick_by_direct_absorption_percent": 1.4}, "structure": {"cell": {"a": 6.537, "b": 7.133, "c": 13.365, "alpha": 79.19, "beta": 90.83, "gamma": 72.46}, "sites": [["C", "2i", 0.0249, 0.2837, 0.3587], ["C", "2i", 0.0854, 0.7464, 0.4409], ["C", "2i", 0.1299, 0.2107, 0.5363], ["C", "2i", 0.1597, 0.7527, 0.3342], ["C", "2i", 0.1873, 0.2255, 0.4365], ["C", "2i", 0.184, 0.1168, 0.0223], ["C", "2i", 0.1911, 0.6726, 0.6227], ["C", "2i", 0.2267, 0.1256, 0.9217], ["C", "2i", 0.243, 0.6879, 0.5222], ["C", "2i", 0.3175, 0.9417, 0.8922], ["C", "2i", 0.3303, 0.7644, 0.055], ["H", "2i", 0.1089, 0.2466, 0.0553], ["H", "2i", 0.1869, 0.267, 0.8678], ["H", "2i", 0.18, 0.9275, 0.1638], ["H", "2i", 0.3148, 0.626, 0.6847], ["H", "2i", 0.3531, 0.1963, 0.4186], ["H", "2i", 0.3568, 0.5915, 0.1984], ["H", "2i", 0.3473, 0.937, 0.813], ["H", "2i", 0.4101, 0.6525, 0.5052], ["H", "2i", 0.4632, 0.4658, 0.0967], ["O", "2i", 0.0583, 0.6172, 0.815], ["O", "2i", 0.0734, 0.9096, 0.2676], ["O", "2i", 0.2757, 0.2349, 0.2387], ["O", "2i", 0.306, 0.6007, 0.3216], ["N", "2i", 0.0854, 0.3015, 0.2541], ["N", "2i", 0.2326, 0.9384, 0.0873], ["N", "2i", 0.3707, 0.7662, 0.9562], ["N", "2i", 0.3833, 0.5936, 0.1217], ["Cl", "2i", 0.3364, 0.1468, 0.6314]], "relaxed_in": "r²SCAN+rVV10", "starting_structure": "a measured one from the Crystallography Open Database"}, "ground_state": {"method": "r²SCAN+rVV10", "program": "dft", "energy_above_hull_meV_per_atom": 339, "magnetic_order": "none"}, "notes_on_the_results": {"notes": ["Every transition is moved up by 0.95 eV, which makes the least direct gap 3.39 eV, as in HSE06. The band gap in HSE06 is 3.31 eV, and without phonons nothing is absorbed between the two.", "The transition across r²SCAN+rVV10's least direct gap, at the zone-boundary point k = (0.5, 0, 0), is forbidden or nearly so: its Kane energy 2|p|²/m is under 0.01 eV. The first transition at that point whose mean Kane energy is 1 eV or more lies 2.19 eV higher.", "Some polarisation reaches 1 per μm at 3.43 eV, and at 3.55 eV all of them do, a spread of 0.12 eV. The first polarisation lies nearly perpendicular to the ab plane and the last at 34° from a, 82° apart.", "Up to 10 eV, the mean ε₂, smoothed by 0.1 eV, has 6 peaks, of which the lowest in energy and the most prominent are 2.5 at 3.7 eV, 2.1 at 4.5 eV, 4.2 at 5.6 eV and 2.4 at 7.0 eV.", "The remaining notes are on the crystal's structure and ground state.", "Its volume ends 8% smaller than in the measured structure from which it began. The calculation leaves out thermal and zero-point expansion."]}, "run_times": {"this_property": ["HSE06 single point with band energies (58 atoms, 18 k-points, bands at 6 k-points): 58 s on 32 vCPUs (Intel Xeon).", "r²SCAN+rVV10 single point with independent-particle optics (58 atoms, 32 k-points, 245 bands, k·p interpolation between the k-points): 1.8 min on 16 vCPUs (Intel Xeon).", "r²SCAN+rVV10 single point with independent-particle optics (58 atoms, 32 k-points, 1 k-point for the optics, 76 empty bands): 81 s on 16 vCPUs (Intel Xeon).", "Together these used 82 vCPU-minutes."]}}